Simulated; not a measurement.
{"formula": "Ca2GdMoO6", "space_group": "P2_1/c", "property": "relaxed structure and formation energy", "method": {"name": "r²SCAN+U (U = 2.7 eV on Mo)", "program": "dft", "known_error": "On oxides and halides with a U in our tests, it missed measured formation enthalpies by 0.03 eV per atom and volumes by 1% on average. Its competing phases and elements may have used any of our builds. Put on one zero, their energies agreed within 0.13 meV per atom in nine of ten, but about one magnetic run in fifty ended in another state."}, "notes": ["DFT took every step of the relaxation. No distortion of lower symmetry was looked for, except any that an order of spins or orbitals brings, so the crystal may be unstable against one.", "The hull is built from a list of measured and predicted phases of these elements, in the same method. Most of those were relaxed by a learned potential and then loosely by DFT, which in a few left the potential's cell as it was.", "The energies of the metals with a U, and of O₂, F₂ and Cl₂, each have a shift that is fitted to measured formation enthalpies.", "A label such as O1 counts that element's sites, in the structure's order.", "Our list of phases has no other structure of this formula, so none was compared.", "The gap in r²SCAN+U may be too narrow, but a U on Mo or W can also open a gap in a crystal that is really a metal.", "r²SCAN+U can choose the wrong magnetic order, or give one to a crystal that really has none."], "caution": "Some of these results are doubtful; see the notes after them.", "structure": {"cell": {"a": 5.57, "b": 5.835, "c": 9.766, "beta": 123.99}, "sites": [["Ca", "4e", 0.2609, 0.0569, 0.7489], ["Gd", "2a", 0, 0, 0], ["Mo", "2d", 0.5, 0, 0.5], ["O", "4e", 0.1517, 0.0546, 0.2679], ["O", "4e", 0.2687, 0.6732, 0.0516], ["O", "4e", 0.393, 0.2117, 0.0687]], "relaxed_in": "r²SCAN+U (U = 2.7 eV on Mo)", "before_relaxation": {"source": "a guess, made by putting other elements into a known structure and scaling its cell", "space_group": "P2_1/c", "cell": {"a": 5.723, "b": 5.805, "c": 9.855, "beta": 124.81}, "sites": [["Ca", "4e", 0.2625, 0.0373, 0.7508], ["Gd", "2a", 0, 0, 0], ["Mo", "2d", 0.5, 0, 0.5], ["O", "4e", 0.1789, 0.0242, 0.2686], ["O", "4e", 0.2744, 0.6984, 0.0411], ["O", "4e", 0.3519, 0.2284, 0.0521]]}}, "values": {"formation_energy_eV_per_atom": -3.028, "energy_above_hull_meV_per_atom": 42, "band_gap_eV": 0.75, "gap_is_direct": false, "least_direct_gap_eV": 1.1, "density_g_per_cm3": 5.42, "volume_Å3_per_atom": 13.16, "magnetic_order": "ferromagnetic", "kind_of_order_is_decided_in_this_method": false, "net_moment_μB_per_formula_unit": 8.0, "dimensions_of_bonding": 3, "is_polar": false, "nearest_neighbours_Å": {"Mo–O": 1.91, "Gd–O": 2.26, "Ca–O": 2.3}, "neighbours": {"Ca": "8 O at 2.30 to 2.92 Å [1 more O at 3.43 Å]", "Gd": "6 O (2 at 2.26, 2 at 2.28 and 2 at 2.30 Å) [GdO₆ octahedron, angles 85 to 95°]", "Mo": "6 O (2 at 1.91 and 4 at 2.02 Å) [MoO₆ octahedron]", "O1": "1 Mo at 2.02 Å, 1 Gd at 2.28 Å and 2 Ca at 2.30 and 2.38 Å", "O2": "1 Mo at 1.91 Å, 1 Gd at 2.30 Å and 3 Ca (1 at 2.37, 1 at 2.73 and 1 at 2.85 Å)", "O3": "1 Mo at 2.02 Å, 1 Gd at 2.26 Å and 3 Ca (1 at 2.35, 1 at 2.63 and 1 at 2.92 Å)"}, "shortest_distances_of_other_pairs_Å": {"Ca–Gd": 3.28, "Ca–Mo": 3.29, "Ca–Ca": 3.94}, "lowest_mixture_of_other_formulas": [{"formula": "Ca3MoO6", "space_group": "R-3", "share_of_atoms": 0.5, "formation_energy_eV_per_atom": -2.917, "structure_is_from": "Alexandria"}, {"formula": "Gd2O3", "space_group": "Ia-3", "share_of_atoms": 0.25, "formation_energy_eV_per_atom": -3.81, "structure_is_from": "the Materials Project"}, {"formula": "CaMoO3", "space_group": "P2_1/c", "share_of_atoms": 0.25, "formation_energy_eV_per_atom": -2.637, "structure_is_from": "the Materials Project"}], "energy_above_that_mixture_meV_per_atom": 42}, "notes_on_the_results": {"notes": ["Another state ties with parallel spins, which are shown by convention.", "The lowest orders that were compared lie within 1 meV per magnetic atom of each other, so in this method the crystal would order only below about 10 K, if at all, unless other pairs of spins couple more strongly.", "Through its 8 O, Ca shares faces with 1 Gd and 1 Mo, edges with 4 Ca, 2 Gd and 2 Mo, and corners with 6 Ca, 1 Gd and 1 Mo. Through its 6 O, Gd shares faces with 2 Ca, edges with 4 Ca, and corners with 2 Ca and 6 Mo. Through its 6 O, Mo shares faces with 2 Ca, edges with 4 Ca, and corners with 2 Ca and 6 Gd.", "The formation energy is relative to fcc Ca, ferromagnetic hcp Gd, Mo's fitted energy and O₂'s fitted energy.", "The magnetic order is undecided, since the lowest states are too close to rank with confidence.", "The gap depends on the order: in r²SCAN+U and on the same k-points, another state, with opposed spins and no net moment, has a gap that is 0.47 eV wider.", "Occupations of the d shells' natural orbitals, out of 1 for each spin, with U = 2.7 eV on Mo: Mo, majority 0.97, 0.41, 0.38, 0.34, 0.32 and minority 0.38 × 2, 0.28, 0.27, 0.22.", "The electrons with a U may settle in several states, and this is the lowest that a search found in this cell.", "The band gap is indirect, from the zone-boundary point k = (0.5, 0, 0) to Γ. Both edges of the gap belong to the majority spin. The least direct gap within one spin lies at a point near k = (0.06, 0, −0.46). Here k is in the reciprocal axes of the conventional cell."]}, "run_times": {"relaxation_and_ground_state": ["The learned potential PET-OMat, first guess at the structure, which DFT may not use (20 atoms): 14 s on 4 vCPUs (AMD EPYC).", "r²SCAN+U single point, 10 runs (20 atoms, spin-polarised): from 21 s (24 k-points, light settings) to 56 s (36 k-points) on 4 vCPUs (Intel Xeon), summing to 6.7 min.", "r²SCAN+U single point, 55 runs (spin-polarised): from 6 s (40 atoms, 12 k-points, light settings) to 2.3 min (40 atoms, 80 k-points) on 16 vCPUs, summing to 29 min.", "r²SCAN+U search for the lowest filling of the orbitals, 4 runs (spin-polarised, light settings): from 40 s to 7.2 min (both of those: 20 atoms, 12 k-points) on 4 vCPUs (Intel Xeon), summing to 16 min.", "r²SCAN+U relaxation, 3 runs (20 atoms, spin-polarised): from 29 s (72 k-points, 5 steps) to 65 s (72 k-points, 7 steps) on 16 vCPUs (Intel Xeon), summing to 2.5 min.", "r²SCAN+U single point with band energies, 3 runs (20 atoms, 160 k-points, spin-polarised): from 30 s (bands at 10 k-points) to 56 s (bands at 160 k-points) on 16 vCPUs (Intel Xeon), summing to 2.3 min.", "Together these used 10 vCPU-hours."]}}